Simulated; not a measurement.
{"formula": "KCuS", "space_group": "Pnma", "property": "spin–orbit splittings at the band edges", "method": {"name": "r²SCAN with spin–orbit coupling", "program": "dft", "known_error": "In our tests on 11 semiconductors with no atom heavier than tellurium, r²SCAN's split-off energies were typically 5% under the measured ones (in Carrier and Wei, arXiv:cond-mat/0403409), while its gaps are usually too narrow, and its spin splittings have had only one test against measurement (Sakano et al., arXiv:1205.3005)."}, "notes": ["The bands, and so the gap, were made self-consistent with spin–orbit coupling, with no atom moved.", "The crystal has an inversion, which with time reversal keeps every level twofold, so no band's spins are split.", "Coordinates of k are in the reciprocal axes of the conventional cell.", "The remaining notes are on the crystal's structure and ground state.", "A real form can lie above another if it is made at high pressure or temperature. DFT can also misrank two forms, as r²SCAN puts rutile above anatase, and hcp Co above bcc.", "r²SCAN+rVV10 puts Cu's and Ag's filled d levels too high, so such a compound's gap is typically 0.6 to 1.1 eV too narrow, and can close."], "structure": {"cell": {"a": 10.629, "b": 5.224, "c": 6.179}, "sites": [["K", "4c", 0.1556, 0.25, 0.4791], ["Cu", "4a", 0, 0, 0], ["S", "4c", 0.4114, 0.25, 0.7278]], "relaxed_in": "r²SCAN+rVV10", "starting_structure": "a calculated one from the Materials Project"}, "values": {"r²SCAN_gap_without_the_coupling_eV": 1.92, "r²SCAN_gap_with_the_coupling_eV": 1.91, "valence_top_at": "near k = (0.33, 0, 0.5)", "conduction_bottom_at": "Γ", "valence_spin_splitting_meV": 0, "valence_spin_splitting_coefficient_α_eV_Å": 0, "conduction_spin_splitting_meV": 0, "conduction_spin_splitting_coefficient_α_eV_Å": 0}, "ground_state": {"method": "r²SCAN+rVV10", "program": "dft", "energy_above_hull_meV_per_atom": 24, "magnetic_order": "none"}, "notes_on_the_results": {"notes": ["Without the coupling, neither edge is a threefold level that lies clear of the other bands, so no split-off energy is given.", "The remaining notes are on the crystal's structure and ground state.", "Another structure of this formula, one from Alexandria in space group Cmcm, lies 12 meV per atom below the crystal."]}, "run_times": {"this_property": ["r²SCAN single point, 2 runs (12 atoms): 11 s (36 k-points) and 14 s (108 k-points) on 4 vCPUs (AMD EPYC).", "r²SCAN single point with band energies (12 atoms, 36 k-points, bands at 67 k-points): 7 s on 16 vCPUs (AMD EPYC).", "r²SCAN single point with band energies (12 atoms, 36 k-points, bands at 15 k-points): 12 s on 4 vCPUs (AMD EPYC).", "r²SCAN+SOC single point with band energies (12 atoms, 36 k-points, with a search for the band edges over many further k-points): 13 s on 16 vCPUs (AMD EPYC).", "Together these used 7.8 vCPU-minutes."]}}